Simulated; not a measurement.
{"formula": "Ca6Bi2AsP", "space_group": "P2_1/c", "property": "point defect", "of": {"defect": "C on Bi's site"}, "method": {"name": "HSE06 supercell at one k-point, with the atoms held where r²SCAN+rVV10 left them after a search in PBEsol, and corrected for its size", "program": "VASP 6.6.1, with our DFT code for the band gap and the permittivities, and pydefect 0.10.1 for the correction"}, "notes": ["Charges from +3 to −1 were calculated, in a supercell of 60 atoms whose images lie 10.9 Å apart. There, at one mean-value k-point, away from Γ, VASP relaxed 20 defect structures with PBEsol, and then, with r²SCAN+rVV10, the best at each charge that the defect held. A relaxation stops, often at its first step in the second functional, once it is predicted to gain under 4 meV more in the first or 8 meV in the second, and that gain is counted. One that runs out of steps may have up to 50 meV left. The size correction (after Kumagai and Oba) uses a static permittivity of 17 to 25 by axis.", "The remaining notes are on the crystal's structure and ground state.", "Without spin–orbit coupling, the gap in r²SCAN+rVV10 of a compound of Pb, Bi or Po can be far wider than the real one, as it is in PbTe and Bi₂Te₃.", "With spin–orbit coupling a gap in r²SCAN+rVV10 is usually too narrow, so it needn't be nearer the real one than the gap without."], "caution": "Some of these results are doubtful; see the notes after them.", "values": {"host_band_gap_eV": 1.37, "stable_charges": null, "transition_levels": [{"charges": "+3/+2", "above_valence_band_eV": 0.05, "below_conduction_band_eV": 1.32}, {"charges": "+2/0", "above_valence_band_eV": null, "below_conduction_band_eV": null}, {"charges": "0/-1", "above_valence_band_eV": 0.84, "below_conduction_band_eV": 0.53}]}, "structure": {"cell": {"a": 7.514, "b": 7.875, "c": 13.065, "beta": 125.12}, "sites": [["Ca", "4e", 0.1447, 0.0444, 0.2525], ["Ca", "4e", 0.2504, 0.6944, 0.054], ["Ca", "4e", 0.3635, 0.1993, 0.0547], ["Bi", "4e", 0.2678, 0.0653, 0.7499], ["As", "2a", 0, 0, 0], ["P", "2d", 0.5, 0, 0.5]], "relaxed_in": "r²SCAN+rVV10", "starting_structure": "a calculated one from the Alexandria database"}, "ground_state": {"method": "r²SCAN+rVV10", "program": "our DFT code", "energy_above_hull_meV_per_atom": 6, "magnetic_order": "none"}, "notes_on_the_results": {"notes": ["VASP then ran HSE06 on six of the defect's structures and on the perfect cell, with the atoms held. Those are the states that were stable in r²SCAN or might become so, and the hybrid hasn't tested any other charge. The valence-band top is the perfect cell's highest level, moved by r²SCAN's step from its k-point to the true top, and the gap of 1.4 eV is HSE06's by our DFT code. These values leave out spin–orbit coupling, which narrows the ground state's gap by 0.28 eV.", "The study in r²SCAN has these doubts. The closed shell at a charge of +1 came out unstable beside a stable open one, from whose structure it wasn't started. So a lower form or spin of it may have been missed, and its energy and levels aren't settled. That charge may be the lowest in mid-gap, so the energy there isn't settled. The hybrid ran only on its structures, so a level beside a charge of +1 isn't settled here either.", "As the Fermi level rises through the gap, the defect's charge seems to go from +3 to +2, then 0, then −1. (+3/+2) lies 0.05 eV above the valence-band top and 1.32 eV below the conduction-band bottom. (+2/0) isn't settled, and came out 0.46 eV above the valence-band top and 0.91 eV below the conduction-band bottom. It takes more than one electron at once, but there the charge +1 lies 0.10 eV higher, so near that a negative U isn't shown. (0/−1) lies 0.84 eV above the valence-band top and 0.53 eV below the conduction-band bottom.", "Counting from the valence-band top, the study from r²SCAN+rVV10's energies, in the same gap, has (+3/+2) at 0.02 eV; (+2/0) at 0.35 eV; (0/−1) at 0.78 eV. Not all of that study's levels are settled.", "At a charge of −1, it has 5 Ca at 2.43 to 3.95 Å, where Bi had 8 Ca at 3.20 to 3.77 Å (of which 3 Ca are now 3.99 to 4.21 Å away), and lies 0.4 Å off the site, and one Ca atom has moved 1.0 Å towards the defect's site. At a charge of 0, with one unpaired electron and 77% of the atoms' spin on one C, it has 5 Ca at 2.38 to 3.97 Å, where Bi had 8 Ca at 3.20 to 3.77 Å (of which 3 Ca are now 4.03 to 4.43 Å away), and lies 0.5 Å off the site, and one Ca atom has moved 0.9 Å towards the defect's site. At a charge of +2, with one unpaired electron and 68% of the atoms' spin on one C, it has 1 As at 2.00 Å and 4 Ca at 2.52 to 2.58 Å, where Bi had 8 Ca at 3.20 to 3.77 Å (of which 4 Ca are now 4.62 to 6.01 Å away), and lies 2.3 Å off the site, and one Ca atom has moved 1.1 Å off its site. At a charge of +3, with two unpaired electrons and 63% of the atoms' spin on one C, it has 1 As at 1.92 Å and 4 Ca at 2.56 to 2.74 Å, where Bi had 8 Ca at 3.20 to 3.77 Å (of which 4 Ca are now 4.72 to 6.07 Å away), and lies 2.4 Å off the site, and 2 Ca atoms have moved 0.7 to 1.0 Å off their sites.", "That near the valence-band top, and at so high a charge, (+3/+2) may not lie in the gap at all, given the error of the correction for the cell's size.", "Each charge's spin was chosen at a k-point that splits degenerate levels, and in PBEsol unless another came close there, so a higher one may be the true one. At a charge of +2 and +3 it has moved so far that it is really an interstitial beside a vacancy. Only the nearest neighbours are listed, so longer bonds may be left out."], "on_the_method": {"known_error": "Only two deep acceptors' levels were checked, which were 0.06 and 0.13 eV deeper than measured."}}, "run_times": {"this_property": ["Our DFT code, r²SCAN single point (20 atoms, 18 k-points): 19 s on 4 vCPUs (AMD EPYC).", "Our DFT code, r²SCAN single point (20 atoms, 72 k-points): 20 s on 16 vCPUs (AMD EPYC).", "Our DFT code, r²SCAN single point with band energies (20 atoms, 18 k-points, bands at 53 k-points): 23 s on 16 vCPUs (AMD EPYC).", "Our DFT code, r²SCAN single point with band energies (20 atoms, 18 k-points, bands at 5 k-points): 26 s on 4 vCPUs (AMD EPYC).", "Our DFT code, HSE06 single point (20 atoms, 24 k-points): 3.4 min on 32 vCPUs (Intel Xeon).", "Our DFT code, r²SCAN single point with band energies (20 atoms, 36 k-points, bands at 4 k-points): 7 s on 16 vCPUs (AMD EPYC).", "Our DFT code, r²SCAN DFPT Γ-point phonons, permittivity and Born charges with their ground state (20 atoms, 36 k-points, further k-points of its own for the field's response): 4.8 min on 16 vCPUs (Intel Xeon).", "pydefect, finite-size charge corrections, 35 runs: 1 to 5 s each on 4 vCPUs, summing to 82 s.", "Its runs, timed or not, include those on the perfect crystal, and the semilocal search for the defect's structures."]}}